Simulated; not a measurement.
{"formula": "SrMg5In6", "space_group": "Cmmm", "property": "optical response and colour of a metal", "method": {"name": "r²SCAN", "program": "dft", "known_error": "In our tests on 21 metals, its reflectance near 633 nm missed the measured one by 4 percentage points in the median, but by 19 to 28 in copper, TiN and AuAl₂, and in an earlier test by 38 in VN."}, "notes": ["The spectrum is that of independent particles, without local fields or spin–orbit coupling. The free electrons' damping isn't calculated, but taken as 0.1 eV. The transitions between bands are smeared by 0.1 eV, and their lifetimes, which would smooth peaks and dips, are left out.", "A reflectance is a flat surface's at normal incidence, and the colour is that of its mirror reflection in daylight. They and ε are means over polarisations. The film is free-standing and has that mean ε, and the sunlight is AM1.5G. The sphere is far smaller than the wavelength, and a value for a range is a mean over photon energy. The dip is the lowest clear local minimum from 390 to 750 nm, and its place is only rough.", "The lowest plasmon is taken as the first energy at which ε₁ rises through zero with an ε₂ under 2, or under 5 if that zero is sharp. The strongest peak of energy loss can lie far higher. Over 8 eV ε₁ often grazes zero, so the plasmon can be many eV wide, and another zero could have counted. Its energy hasn't been tested against measurement."], "values": {"unscreened_plasma_energy_of_free_electrons_eV": 6.3, "least_unscreened_plasma_energy_over_polarisations_eV": 5.93, "polarisation_of_plasmon_and_onset": "along a", "lowest_plasmon_eV": 11.25, "interband_onset_eV": null, "reflectance_percent": {"450 nm": 74, "550 nm": 76, "633 nm": 80, "650 nm": 80}, "permittivity_at_633_nm": {"ε1": -23, "ε2": 16}, "dip_in_reflectance": {"wavelength_nm": 500, "reflectance_percent": 72}, "interband_ε2": {"0.5 eV": 149, "0.75 eV": 70, "1 eV": 49, "1.25 eV": 37, "1.5 eV": 24, "2 eV": 15, "3 eV": 9.0, "5 eV": 1.7}, "plasmonic_quality_−ε1/ε2_at_633_nm": 1.4, "colour_CIELAB": {"L*": 90, "a*": 3, "b*": 2, "C*": 3}, "sunlight_absorbed_by_an_opaque_piece_percent": 19, "daylight_through_a_10_nm_film_percent": 22, "width_of_hyperbolic_range_eV": 0.0, "absorption_of_a_small_sphere_in_water_um2_per_um3": {"400 to 700 nm": 11, "700 to 1350 nm": 2.1}, "mean_interband_ε2_from_800_to_2500_nm": 57}, "structure": {"cell": {"a": 4.686, "b": 14.117, "c": 8.861}, "sites": [["Sr", "2a", 0, 0, 0], ["Mg", "2d", 0, 0, 0.5], ["Mg", "4i", 0, 0.3207, 0], ["Mg", "4j", 0, 0.3314, 0.5], ["In", "4l", 0, 0.5, 0.2688], ["In", "8n", 0, 0.1717, 0.264]], "relaxed_in": "r²SCAN", "starting_structure": "a calculated one from the Alexandria database"}, "ground_state": {"method": "r²SCAN", "program": "dft", "energy_above_hull_meV_per_atom": 69, "magnetic_order": "none"}, "notes_on_the_results": {"notes": ["The free electrons' plasma energy is 6.30 eV (6.6 along a, 6.4 along b and 5.9 along c). The plasmon is given for light polarised along a, where the crystal conducts best. With the transitions between bands, the lowest plasmon lies at 11.25 eV, where that polarisation's ε₁ rises through zero and ε₂, with the free electrons' part, is 0.14.", "For light polarised along a, the ε₂ of the transitions between bands is already over 1 at 0.3 eV, the lowest energy that is looked at, so no onset is given. A clear window, in which it stays under 1 just above the plasmon, is looked for only where the plasmon lies under 5 eV.", "At 633 nm, by axis, ε is −25 + 14i along a, −24 + 14i along b and −18 + 21i along c. Depending on the polarisation, it reflects 84% along a, 83% along b and 73% along c, a contrast of 10 points by the unrounded values.", "The absorption of a small sphere of it in water has no strong, clear peak between 0.5 and 5 eV, but rises to 167 μm² per μm³ by 5 eV. The sphere's plasmon needs ε₁ near −3.5 and a small ε₂."]}, "run_times": {"this_property": ["r²SCAN single point with independent-particle optics (12 atoms, 216 k-points, 108-point k-mesh for the optics, 159 bands, k·p interpolation between the k-points): 2.2 min on 4 vCPUs (AMD EPYC)."]}}